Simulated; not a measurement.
{"title": "an adsorbed Re atom taking O from the terrace, and leaving as ReO, on Re(0001) with 1 O on the cell's terrace", "sort": "a metal adatom's uptake of a ligand, and its desorption", "process": "chemical etching, by neutral molecules or atoms in a vacuum, with no ions, light or solvent", "equation": "*Re + *O → ReO(g)", "notation": "A star marks an atom or group that is bound to the metal, and (g) one molecule in the gas. The adatom is written with every ligand that touches it, whether or not that also touches the terrace.", "surface": "Re(0001), with one Re adatom as *Re, and 1 further O on the terrace in each cell (1.0 per nm²). A learned potential relaxed 240 arrangements, and DFT 3 of the lowest that have just those ligands on the adatom, a further O near it and a whole terrace. The lowest that kept those ligands and the terrace in DFT is used, and another form may be lower.", "series": [{"series": "A metal's adatom takes a ligand from the terrace and desorbs (the element that it takes: O; the atoms of that element that it already has: 0; its other ligands, which are O atoms: 0; the atoms of that element on the cell's terrace: 1)", "what_changes": "the metal and its face", "here": "Re on Re(0001)"}, {"series": "A metal's adatom takes a ligand from the terrace and desorbs (the metal and its face: Re on Re(0001); the atoms of that element that it already has: 0; its other ligands, which are O atoms: 0; the atoms of that element on the cell's terrace: 1)", "what_changes": "the element that it takes", "here": "O"}, {"series": "A metal's adatom takes a ligand from the terrace and desorbs (the metal and its face: Re on Re(0001); the element that it takes: O; its other ligands, which are O atoms: 0; the atoms of that element on the cell's terrace: 1)", "what_changes": "the atoms of that element that it already has", "here": 0}], "method": {"slab": "The slab was cut from the bulk crystal, with 4 atomic layers. The lowest 2 are held at the bulk's places. For this record DFT relaxed all but the 32 held atoms of the slab's 66 (Re₆₅O), in a periodic cell of 11.01 by 11.01 Å at 120° (1.05 nm²) that is 22.5 Å high.", "dft": "Plane-wave PAW DFT in our DFT code, with a cutoff of 540 eV (around which the plane waves fade out), a 3×3 mesh of k-points centred on Γ, Gaussian smearing of 0.2 eV and a dipole correction. Each gas is one molecule in a box, at the same cutoff. Structures were converged on r²SCAN+rVV10's own forces, to 0.03 eV/Å unless a doubt says otherwise, by our optimiser, in which a learned potential only chooses the next point. Each energy is then a single point with a search for lower electronic states, magnetic ones included. The values in rev-vdW-DF2 and RPBE are such single points on r²SCAN+rVV10's structures, and not those methods' own minima or saddles. RPBE has no dispersion term, so can put a state that dispersion binds, as it does a large adsorbed molecule, far too high. VASP 6.6.1 repeated some of r²SCAN+rVV10's single points, with its own PAW datasets and a cutoff of 600 eV.", "search": "Paths were searched with the potential PET-MAD (PET-MAD-S 1.6, learned from r²SCAN without spin), with D3(BJ) added. From 2 choices of reacting atoms it relaxed 94 poses with the bonds half made, tried to climb from 2 of them to saddles, and drove the bonds from 10 other starts, and found 10 paths, repeats included. The choices were of these sorts: with O pulled along the terrace; with O pulled off the terrace. 6 of the lowest paths were then tried in DFT. Each saddle has a negative curvature in DFT, and was followed down on both sides. A lower path, or another reaction altogether, may exist. Beside those counts, a second search from 21 new starts, with another learned potential, offered DFT two further paths. Lastly, a learned potential tried 243 hops, turns and uptakes, in search of a lower route, with any minima that the terrace's symmetry or an exchange of like atoms relates taken as one. DFT sized 1 route, by a few steps of relaxation at new minima, and across the proposed modes of new saddles. The record gives the best that DFT then followed, with each saddle converged and followed down on both sides. Not every saddle's vibrations were calculated, and at those without, only a few directions were tested for a second negative curvature.", "zero_point_terms": "They are harmonic, from the vibrations of 8 atoms at and around the reacting bonds, with all the others held.", "warnings": "The optimiser's points go through the program's interface for dynamics, which can warn of a trajectory's energy whenever the search jumps to an unrelated structure. A real change of electronic state at a given structure shows against its single point, and is then listed as a doubt."}, "known_errors": ["This sort of step hasn't been checked against measurements. In a related check of 14 measured bonds of H, O, Cl and I atoms to metals, r²SCAN+rVV10 overbound by a mean 12% (28% in the four with a halogen), where RPBE erred by 5%.", "In 25 such steps whose site and path were searched again, from other seeds and harder, the barrier moved by a mean 0.09 eV (16%). It fell by 0.1 to 0.2 eV in four, and rose by 0.1 to 0.5 eV in six. ", "Energies are electronic ones, extrapolated to no smearing, with no zero-point, thermal or entropy terms and no spin–orbit coupling. They hold for this slab and coverage, and the slab's size wasn't varied for this case.", "The adatom stands for one that a step edge, an ion or earlier etching has supplied, and the cost of making it isn't included. Real metals often etch through a thicker reacted layer, or as dimers and trimers, which weren't calculated."], "doubts": ["The leaving molecule has an open shell, for which semilocal DFT without spin–orbit coupling is less sure. That bears only on the energies to the gas."], "reacting_bonds": {"mechanism_searched": "The adatom binds one more O, which may also stay bound to the terrace. The path ends at the adsorbed ReO, if that has a minimum, and the desorption is then given only as an energy.", "bonds_to_form": ["Re65–O66"], "bonds_free_to_break_or_stay": ["Re54–O66", "Re58–O66", "Re59–O66"]}, "outcome": "Three saddles were found on the path. The step's largest rise is from the surface before the step to the products apart. At the path's end the new ligand is on 1 terrace atom.", "values": [{"quantity": "barrier", "definition": "The energy of saddle 3 less that of the surface before the step. It's the path's largest rise from a minimum to a later saddle.", "eV": {"r²SCAN+rVV10": 1.43, "rev-vdW-DF2": 1.31, "RPBE": 1.21}, "agreement": "The slab's 2 methods with dispersion span 0.12 eV, or 8% of r²SCAN+rVV10's value.", "zero_point_term_to_add_eV": {"r²SCAN+rVV10": -0.03}}, {"quantity": "reverse barrier", "definition": "The energy of saddle 3 less that of the path's end. It's the largest such rise on the way back from the path's end, from a minimum that has the new bond, and before any clearly lower one that lacks it.", "eV": {"r²SCAN+rVV10": 0.44, "rev-vdW-DF2": 0.44, "RPBE": 0.51}, "agreement": "The slab's 2 methods with dispersion span 0.00 eV, or 0% of r²SCAN+rVV10's value.", "zero_point_term_to_add_eV": {"r²SCAN+rVV10": -0.02}}, {"quantity": "largest rise", "definition": "Each method's own largest rise from one state to a later one, between the reactants and the products, among the states that it calculated. In r²SCAN+rVV10 it's from the surface before the step to the products apart.", "eV": {"r²SCAN+rVV10": 7.31, "rev-vdW-DF2": 7.23, "RPBE": 6.03, "r²SCAN+rVV10 in VASP": 7.3}, "agreement": "The slab's 2 methods with dispersion span 0.08 eV, or 1% of r²SCAN+rVV10's value.", "zero_point_term_to_add_eV": {"r²SCAN+rVV10": -0.06}}, {"quantity": "reaction energy", "definition": "The energy of the products apart less that of the surface before the step. It's negative where the step releases energy. The surface after was relaxed from an earlier path's end, and may not be in its lowest form.", "eV": {"r²SCAN+rVV10": 7.31, "rev-vdW-DF2": 7.23, "RPBE": 6.03, "r²SCAN+rVV10 in VASP": 7.3}, "agreement": "The slab's 2 methods with dispersion agree on the sign, and span 0.08 eV, or 1% of r²SCAN+rVV10's value. RPBE, without dispersion, has the same sign as r²SCAN+rVV10.", "zero_point_term_to_add_eV": {"r²SCAN+rVV10": -0.06}}, {"quantity": "reaction energy before anything leaves", "definition": "The energy of the path's end less that of the surface before the step. The path's end may not be the adsorbed product's lowest form.", "eV": {"r²SCAN+rVV10": 0.99, "rev-vdW-DF2": 0.87}, "zero_point_term_to_add_eV": {"r²SCAN+rVV10": -0.02}}, {"quantity": "desorption energy of what leaves", "definition": "The energy of the products apart less that of the path's end. It includes the surface's relaxation afterwards, and no barrier to it was searched for. The path's end may not be the adsorbed product's lowest form.", "eV": {"r²SCAN+rVV10": 6.32, "rev-vdW-DF2": 6.36, "RPBE": 5.34}, "agreement": "The slab's 2 methods with dispersion agree on the sign, and span 0.04 eV, or 1% of r²SCAN+rVV10's value. RPBE, without dispersion, has the same sign as r²SCAN+rVV10.", "zero_point_term_to_add_eV": {"r²SCAN+rVV10": -0.04}}], "rate_constants": {"about": "log₁₀ of rates in s⁻¹ over one saddle at one site, by harmonic transition-state theory. Each takes its method's energies, and r²SCAN+rVV10's quantum vibrations of the atoms that the zero-point terms cover, with those under 50 cm⁻¹ raised to that. The spread is that of the methods with dispersion. It isn't the whole error, since tunnelling, other paths, anharmonic motion and the other atoms' entropy are left out. None is given where a barrier is too low for the theory, or from a molecule that the method binds by under 3kT. They haven't been checked against measurements, and aren't rates of growth or etching.", "tables": [{"of": "From the surface before the step over saddle 3. The products lie above this saddle, so the whole step can be far slower.", "rates": [{"celsius": 25, "log10_per_second": {"r²SCAN+rVV10": -10.6, "rev-vdW-DF2": -8.6, "RPBE": -6.9}, "spread_in_decades": 2.0}, {"celsius": 250, "log10_per_second": {"r²SCAN+rVV10": -0.3, "rev-vdW-DF2": 0.8, "RPBE": 1.8}, "spread_in_decades": 1.1}, {"celsius": 600, "log10_per_second": {"r²SCAN+rVV10": 5.2, "rev-vdW-DF2": 5.8, "RPBE": 6.4}, "spread_in_decades": 0.6}]}, {"of": "Backwards from the path's end over saddle 3.", "rates": [{"celsius": 25, "log10_per_second": {"r²SCAN+rVV10": 5.4, "rev-vdW-DF2": 5.4, "RPBE": 4.1}, "spread_in_decades": 0.0}, {"celsius": 250, "log10_per_second": {"r²SCAN+rVV10": 8.5, "rev-vdW-DF2": 8.5, "RPBE": 7.8}, "spread_in_decades": 0.0}, {"celsius": 600, "log10_per_second": {"r²SCAN+rVV10": 10.2, "rev-vdW-DF2": 10.2, "RPBE": 9.7}, "spread_in_decades": 0.0}]}]}, "notes": ["A separate search found no form of the adsorbed product that lies more than 0.05 eV below the path's end in r²SCAN+rVV10."], "states": {"about": "All of these are r²SCAN+rVV10's, unless a key names another method. An atom's number is its place in the cell, and a bonded neighbour is any atom within about 1.3 times the sum of the covalent radii, which at a saddle can be a mere contact. Energies count from the surface before the step, with any arriving gas far away. An imaginary wavenumber is from DFT's curvature along a direction that the optimiser's model gave, so its size is a lower limit. Atoms' moments are Hirshfeld's. Where a molecule has no bound empty level, its LUMO is a state of its box. A d band's centre is taken from 10 eV below the Fermi level to 5 eV above. The dipole is the whole cell's, and is positive where its positive end is on top.", "in_order": [{"state": "the surface before the step", "is": "a minimum", "energy_eV": 0.0, "lengths_Å": {"Re65–O66": 4.83, "Re54–O66": 2.01, "Re58–O66": 3.44, "Re59–O66": 4.31}, "bonded_neighbours_Å": {"Re54": "O66 2.01, 9 Re at 2.65 to 2.86", "Re58": "9 Re at 2.58 to 2.80", "Re59": "10 Re at 2.40 to 2.88", "Re65": "Re60 2.38, Re55 2.40, Re59 2.40", "O66": "Re54 2.01, Re53 2.01, Re49 2.02"}, "bader_charges_e": {"Re54": 0.32, "Re58": -0.05, "Re59": -0.03, "Re65": -0.19, "O66": -1.06}, "work_function_eV": 4.58, "d_band_centres_from_the_fermi_level_eV": {"Re54": -0.88, "Re58": -0.74, "Re59": -0.95, "Re65": -0.84}, "dipole_e_Å": 0.42}, {"state": "the path's start", "is": "a minimum", "energy_eV": 0.0, "lengths_Å": {"Re65–O66": 4.83, "Re54–O66": 2.01, "Re58–O66": 3.44, "Re59–O66": 4.31}}, {"state": "saddle 1", "is": "a saddle", "energy_eV": 0.93, "lengths_Å": {"Re65–O66": 4.41, "Re54–O66": 1.95, "Re58–O66": 2.55, "Re59–O66": 3.72}, "angles_deg": {"Re54–O66–Re65": 52, "Re58–O66–Re65": 78, "Re59–O66–Re65": 33}, "imaginary_wavenumber_per_cm": 199, "bonded_neighbours_Å": {"Re54": "O66 1.95, 9 Re at 2.64 to 2.95", "Re58": "9 Re at 2.63 to 2.80", "Re59": "10 Re at 2.40 to 2.86", "Re65": "Re60 2.38, Re59 2.40, Re55 2.40", "O66": "Re53 1.94, Re54 1.95"}, "bader_charges_e": {"Re54": 0.34, "Re58": 0.01, "Re59": -0.01, "Re65": -0.18, "O66": -1.03}, "work_function_eV": 4.56, "dipole_e_Å": 0.43, "other_bonds_since_the_reactants": "Re49–O66 parted"}, {"state": "intermediate 1", "is": "a minimum", "energy_eV": 0.66, "lengths_Å": {"Re65–O66": 4.25, "Re54–O66": 2.04, "Re58–O66": 2.03, "Re59–O66": 3.44}, "other_bonds_since_the_reactants": "Re49–O66 parted"}, {"state": "saddle 2", "is": "a saddle", "energy_eV": 1.24, "lengths_Å": {"Re65–O66": 3.56, "Re54–O66": 1.94, "Re58–O66": 1.95, "Re59–O66": 2.79}, "angles_deg": {"Re54–O66–Re65": 79, "Re58–O66–Re65": 112, "Re59–O66–Re65": 42}, "imaginary_wavenumber_per_cm": 223, "bonded_neighbours_Å": {"Re54": "O66 1.94, 9 Re at 2.66 to 2.92", "Re58": "O66 1.95, 9 Re at 2.66 to 2.89", "Re59": "10 Re at 2.41 to 2.92", "Re65": "Re60 2.37, Re55 2.40, Re59 2.41", "O66": "Re54 1.94, Re58 1.95"}, "bader_charges_e": {"Re54": 0.32, "Re58": 0.27, "Re59": 0.08, "Re65": -0.17, "O66": -1.01}, "work_function_eV": 4.6, "dipole_e_Å": 0.41, "other_bonds_since_the_reactants": "Re49–O66 and Re53–O66 parted"}, {"state": "intermediate 2", "is": "a minimum", "energy_eV": 0.6, "lengths_Å": {"Re65–O66": 3.12, "Re54–O66": 2.03, "Re58–O66": 1.99, "Re59–O66": 2.05}, "bonded_neighbours_Å": {"Re54": "O66 2.03, 9 Re at 2.63 to 2.88", "Re58": "O66 1.99, 9 Re at 2.64 to 2.85", "Re59": "O66 2.05, 10 Re at 2.48 to 2.89", "Re65": "Re60 2.33, Re55 2.39, Re59 2.48", "O66": "Re58 1.99, Re54 2.03, Re59 2.05"}, "bader_charges_e": {"Re54": 0.27, "Re58": 0.27, "Re59": 0.32, "Re65": -0.14, "O66": -1.06}, "work_function_eV": 4.56, "dipole_e_Å": 0.43, "other_bonds_since_the_reactants": "Re49–O66 and Re53–O66 parted"}, {"state": "saddle 3", "is": "a saddle", "energy_eV": 1.43, "lengths_Å": {"Re65–O66": 1.92, "Re54–O66": 2.49, "Re58–O66": 3.06, "Re59–O66": 2.07}, "angles_deg": {"Re54–O66–Re65": 103, "Re58–O66–Re65": 138, "Re59–O66–Re65": 77}, "imaginary_wavenumber_per_cm": 115, "bonded_neighbours_Å": {"Re54": "9 Re at 2.66 to 2.81", "Re58": "9 Re at 2.59 to 2.80", "Re59": "O66 2.07, 10 Re at 2.49 to 2.99", "Re65": "O66 1.92, Re55 2.33, Re60 2.49, Re59 2.49", "O66": "Re65 1.92, Re59 2.07"}, "bader_charges_e": {"Re54": 0.08, "Re58": -0.01, "Re59": 0.28, "Re65": 0.34, "O66": -1.01}, "work_function_eV": 4.74, "dipole_e_Å": 0.33, "other_bonds_since_the_reactants": "Re49–O66 and Re53–O66 parted"}, {"state": "the path's end", "is": "a minimum", "energy_eV": 0.99, "lengths_Å": {"Re65–O66": 1.81, "Re54–O66": 3.59, "Re58–O66": 3.68, "Re59–O66": 2.1}, "bonded_neighbours_Å": {"Re54": "9 Re at 2.60 to 2.78", "Re58": "9 Re at 2.61 to 2.78", "Re59": "O66 2.10, 10 Re at 2.65 to 2.87", "Re65": "O66 1.81, Re55 2.38, Re60 2.38, Re59 2.65", "O66": "Re65 1.81, Re59 2.10"}, "bader_charges_e": {"Re54": -0.03, "Re58": -0.04, "Re59": 0.3, "Re65": 0.46, "O66": -0.94}, "work_function_eV": 4.85, "dipole_e_Å": 0.26, "other_bonds_since_the_reactants": "Re49–O66 and Re53–O66 parted"}, {"state": "the surface after the step", "is": "a minimum", "bonded_neighbours_Å": {"Re54": "9 Re at 2.63 to 2.75", "Re58": "9 Re at 2.62 to 2.75", "Re59": "9 Re at 2.62 to 2.75"}, "bader_charges_e": {"Re54": -0.08, "Re58": -0.08, "Re59": -0.08}, "work_function_eV": 5.12, "dipole_e_Å": 0.11}, {"state": "the leaving gas", "is": "a molecule of ReO", "lengths_Å": {"Re65–O66": 1.73}, "bonded_neighbours_Å": {"Re65": "O66 1.73", "O66": "Re65 1.73"}, "bader_charges_e": {"Re65": 0.86, "O66": -0.86}, "moments_muB": {"molecule": 5.0, "Re65": 4.64, "O66": 0.36}, "homo_lumo_gap_eV": {"r²SCAN+rVV10": 1.63}}]}, "structures": {"about": "Positions in Å of the reacting groups and the atoms that hold them, with the vacuum along +z. The minima and saddles are r²SCAN+rVV10's. The slab is periodic in its plane, so two bonded atoms may be printed a cell apart.", "the path's start": "Re49 1.32 0.77 12.66; Re53 4.18 0.77 12.65; Re54 2.75 3.24 12.64; Re55 1.33 5.52 12.72; Re58 5.55 3.19 12.58; Re59 4.17 5.52 12.71; Re60 2.75 8.03 12.72; Re65 2.75 6.39 14.45; O66 2.75 1.60 13.81", "saddle 1": "Re49 1.34 0.77 12.60; Re53 4.21 0.73 12.71; Re54 2.73 3.29 12.69; Re55 1.34 5.53 12.71; Re58 5.54 3.18 12.66; Re59 4.18 5.56 12.70; Re60 2.76 8.03 12.71; Re65 2.76 6.40 14.44; O66 3.63 2.10 13.96", "saddle 2": "Re49 1.35 0.79 12.60; Re53 4.13 0.75 12.62; Re54 2.67 3.12 12.70; Re55 1.34 5.51 12.72; Re58 5.56 3.11 12.71; Re59 4.23 5.58 12.69; Re60 2.75 8.02 12.69; Re65 2.77 6.40 14.43; O66 4.11 3.13 14.00", "saddle 3": "Re49 1.39 0.81 12.61; Re53 4.14 0.79 12.62; Re54 2.74 3.23 12.68; Re55 1.23 5.53 12.66; Re58 5.53 3.13 12.58; Re59 4.22 5.55 12.71; Re60 2.77 7.97 12.72; Re65 2.55 6.19 14.46; O66 3.68 4.64 14.49", "the path's end": "Re49 1.38 0.79 12.61; Re53 4.14 0.79 12.61; Re54 2.73 3.16 12.57; Re55 1.30 5.47 12.71; Re58 5.50 3.16 12.59; Re59 4.17 5.54 12.76; Re60 2.79 8.05 12.71; Re65 2.45 6.53 14.51; O66 3.99 5.64 14.85"}, "run_times": ["search for an adatom's site with the learned potential PET-MAD and D3(BJ), 2 runs (66 atoms): 314 to 553 s each on 16 vCPUs (AMD EPYC).", "r²SCAN+rVV10 relaxation in our DFT code, with the learned potential PET-MAD choosing the steps, 9 runs (64 to 66 atoms): 93 to 356 s each on 16 vCPUs (AMD EPYC, AMD EPYC 9755, Intel Xeon).", "r²SCAN+rVV10 single point in our DFT code, with a search for lower electronic states, 21 runs (64 to 66 atoms): 390 to 1,898 s each on 16 vCPUs (AMD EPYC, AMD EPYC 9755, Intel Xeon).", "r²SCAN+rVV10 relaxations of a molecule in our DFT code, from several shapes and spins (2 atoms): 373 s on 8 vCPUs (AMD EPYC).", "search for the step's paths with the learned potential PET-MAD and D3(BJ) (66 atoms): 1,224 s on 16 vCPUs (Intel Xeon).", "starts for a second search with the learned potential PET-MAD and D3(BJ) (66 atoms): 195 s on 8 vCPUs (AMD EPYC).", "searches for saddles and their ends with a learned potential, and not DFT, 6 runs (66 atoms): 31 to 115 s each on one shared H100.", "single points on a second search's paths with the learned potential PET-MAD and D3(BJ) (66 atoms): 43 s on 4 vCPUs (Intel Xeon).", "r²SCAN+rVV10 search for saddles and their ends in our DFT code, with the learned potential PET-MAD choosing the steps, 2 runs (66 atoms): 4,703 to 4,866 s each on 16 vCPUs (AMD EPYC, AMD EPYC 9755).", "r²SCAN+rVV10 relaxation of a molecule in our DFT code, with the learned potential PET-MAD choosing the steps, 2 runs (2 atoms): 133 to 209 s each on 8 vCPUs (Intel Xeon).", "r²SCAN+rVV10 single point of a molecule in our DFT code, with a search for lower electronic states, 2 runs (2 atoms): 105 to 216 s each on 8 vCPUs (Intel Xeon).", "rev-vdW-DF2 single point of a molecule in our DFT code, with a search for lower electronic states (2 atoms): 49 s on 8 vCPUs (Intel Xeon).", "RPBE single point of a molecule in our DFT code, with a search for lower electronic states (2 atoms): 17 s on 8 vCPUs (Intel Xeon).", "rev-vdW-DF2 single point in our DFT code, with a search for lower electronic states, 4 runs (66 atoms): 370 to 786 s each on 16 vCPUs (AMD EPYC, AMD EPYC 9755, Intel Xeon).", "RPBE single point in our DFT code, with a search for lower electronic states, 4 runs (66 atoms): 286 to 546 s each on 16 vCPUs (AMD EPYC, AMD EPYC 9755).", "rev-vdW-DF2 single points on 5 structures in our DFT code, with a search for lower electronic states (66 atoms): 3,021 s on 16 vCPUs (Intel Xeon).", "RPBE single points on 5 structures in our DFT code, with a search for lower electronic states (66 atoms): 1,466 s on 16 vCPUs (Intel Xeon).", "r²SCAN+rVV10 force constants by finite differences in our DFT code, 11 runs (64 to 66 atoms): 1,241 to 2,566 s each on 16 vCPUs (AMD EPYC, AMD EPYC 9755, Intel Xeon).", "r²SCAN+rVV10 force constants by finite differences in our DFT code (2 atoms): 261 s on 8 vCPUs (Intel Xeon).", "relaxations with a learned potential, and not DFT (66 atoms): 1 s on one shared H100.", "r²SCAN+rVV10 rough relaxation of a proposed saddle across its mode in our DFT code, with the learned potential PET-MAD choosing the steps, 3 runs (66 atoms): 132 to 137 s each on 16 vCPUs (AMD EPYC 9755, Intel Xeon).", "r²SCAN+rVV10 rough relaxation of a proposed minimum in our DFT code, with the learned potential PET-MAD choosing the steps, 2 runs (66 atoms): 124 to 172 s each on 16 vCPUs (AMD EPYC 9755).", "rev-vdW-DF2 single points on 4 structures in our DFT code, with a search for lower electronic states (66 atoms): 2,093 s on 16 vCPUs (AMD EPYC 9755).", "RPBE single points on 4 structures in our DFT code, with a search for lower electronic states (66 atoms): 2,189 s on 16 vCPUs (AMD EPYC 9755)."]}